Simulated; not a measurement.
{"formula": "CaRhGa", "space_group": "P4/nmm", "property": "Bader charges", "method": {"name": "r²SCAN, with Bader's analysis of the density", "program": "our DFT code", "known_error": "In our tests on over 100 crystals, our DFT code's and VASP's mean charges of an element differed by 0.01 e in the median, and by about 0.3 e at most, in perchlorates, where our DFT code's match a calculation with all the electrons."}, "notes": ["A Bader charge is not an oxidation state: in a salt it's usually smaller, and in an alloy it also counts how the atoms share the space.", "Our own script averages the atoms' charges, and gives any maximum of the density on a bond between two like atoms of a non-metal or metalloid to those atoms.", "Electrons between the atoms, as in an electride, count as an atom's unless the density has a maximum there."], "structure": {"origin_choice": 2, "cell": {"a": 4.312, "c": 6.791}, "sites": [["Ca", "2c", 0.25, 0.25, 0.3092], ["Rh", "2a", 0.75, 0.25, 0], ["Ga", "2c", 0.25, 0.25, 0.812]], "relaxed_in": "r²SCAN", "starting_structure": "a calculated one from the Alexandria database"}, "values": {"mean_charges_e": {"Ca": 1.36, "Rh": -0.93, "Ga": -0.43}, "mean_basin_volumes_Å3": {"Ca": 15.4, "Rh": 21.2, "Ga": 26.5}}, "ground_state": {"method": "r²SCAN", "program": "our DFT code", "energy_above_hull_meV_per_atom": 0, "magnetic_order": "none"}, "run_times": {"this_property": ["Our DFT code, r²SCAN single point with Bader charges (6 atoms, 640 k-points): 17 s on 4 vCPUs (AMD EPYC)."]}}